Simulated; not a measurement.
{"material": "amorphous SiO₂/largely crystalline HfO₂ with an oxide layer of 50% W and 50% Zr, at 10.9×10¹⁴ cations/cm²", "family": "thinner and thicker dipole layers between amorphous silica and largely crystalline hafnia", "design": {"dopant": "Zr", "codopant": "W", "share": 50, "cations": 12}, "added_cations_1e14_per_cm2": {"W": 5.44, "Zr": 5.44}, "method": "Learned potentials made this structure. NEP89 quenched the two films, and PET-MAD relaxed them, and then, with every mass set to 25 u, melted the middle of the stack at 5000 K, held it at 3200 K for 4.5 ps, cooled it to 1400 K in 9 ps and then to 100 K, and relaxed it. r²SCAN at 500 eV (PAW, Γ point, dipole correction) then relaxed it for up to 12 steps, towards 0.12 eV/Å. Atoms tagged 0 stayed where the potentials put them, and those tagged 2 moved as one body. The undoped stacks' and crystalline oxides' values were calculated beforehand in the DFT code, with the same PAW files. A threshold shift is the vacuum step of a blank, which is the same stack with a layer of HfO₂, less this stack's. The blank's layer has as many cations as this one. What HSE06 adds to the blank is taken from a blank with eight. No cell was tested for whether bonds still join the silica to the hafnia.", "check_against_measurements": "At this dose the method failed its check. With La, Al and Y, mean shifts from the blank were 0.37 V off, where predicting no shift gives 0.29, though the three came out in the measured order. From the stack with no layer, which wasn't the check's zero, they were 0.20 V off. The measured values were interpolated or scaled from other doses, and the other elements and quantities are unchecked at this one. No measured shift was compared for W. No measured shift was compared for Zr.", "limits": "There is no silicon channel, gate metal or fixed charge, and the layer was put at the interface by hand. The potentials have no explicit long-range electrostatics. PET-MAD's energies favour large dipoles more than r²SCAN's do, so it probably exaggerates differences between layers. The slab's free faces can set its gap. The melt's height is fixed by an assumed volume for each oxide, which the added thickness mostly repeats.", "note": "This is one small glass. Its step scatters from glass to glass by 0.6 to 1.2 V, depending on the layer, so only the mean of many is a prediction. A state's shares are as the DFT code divides it among the atoms, and another division would give other shares.", "zero_of_the_shifts": "The blank only adds HfO₂ to HfO₂, which should shift nothing, yet its vacuum step lies 0.41 ± 0.05 V from that of the stack with no layer, for an unknown cause. So the zero of these shifts is unsure by about that much, and those from the blank were mostly more negative than the measured ones. This layer's mean shift is negative from the blank and positive from the stack with no layer, so the calculation doesn't show which way it moves a threshold.", "threshold_shift_of_all_cells_V": {"mean": -0.16, "standard_error": 0.068, "cells": 128, "mean_from_the_stack_with_no_layer": 0.25}, "r2SCAN": {"vacuum_step_hafnia_less_silica_eV": 0.316, "slab_gap_eV": 3.009, "highest_filled_state_shares": {"Si": 0.0, "O": 0.95, "Hf": 0.05, "Zr": 0.0, "W": 0.0}, "lowest_empty_state_shares": {"Si": 0.01, "O": 0.39, "Hf": 0.01, "Zr": 0.03, "W": 0.55}, "threshold_shift_V": -1.056, "largest_force_left_eV_per_angstrom": 0.092, "dopants": {"W": {"effective_coordination_number": 4.74, "oxygen_bond_angstrom": 1.853, "share_of_its_oxygens_on_Si": 0.13, "share_of_its_oxygens_on_Hf": 0.52}, "Zr": {"effective_coordination_number": 4.86, "oxygen_bond_angstrom": 2.068, "share_of_its_oxygens_on_Si": 0.47, "share_of_its_oxygens_on_Hf": 0.3}}, "Si_O_Si_bridges": 40, "oxygens_on_one_Si": 16, "O_O_bonds": 0}, "structure_from_the_learned_potentials": {"cell_angstrom": [10.5, 10.5, 32.0], "elements": "Si O O Si Si Si Si O O Si Si O Si O O O O O O Si O O Si O O O O Si O Si O Si O O O O O O Si O O O Si O Si O Si Si O Si O Si Si O O Si O O O O O O O Si O Si O O O O O O O O O O Hf O O O O O O Hf Hf O Hf Hf Hf Hf O Hf O O Hf Hf Hf O O O O O O Hf Hf O O O O O O O Hf O O Hf O O O O O Hf O Hf O O O O O O O Hf O Hf O Hf Hf O O O Hf O Hf Hf O Zr W O Zr O O O O Zr O W O O O O O O O Zr O O O O O O O W O O Zr O O O W W Zr O O O W O", "tags": "111001111100101010001101100110101000101010111000011100101001101101110101111211211211111112111211211121221121112122111221211122121221121121112211111111111111111111111111111111111111111111", "positions_angstrom": [[2.739, 0.992, 14.528], [4.806, 4.785, 10.343], [3.86, 8.473, 11.689], [3.596, 3.694, 6.398], [5.059, 10.08, 8.218], [8.117, 4.381, 11.985], [1.948, 5.607, 12.444], [2.917, 9.048, 16.137], [0.483, 1.723, 11.699], [6.179, 6.176, 16.502], [6.963, 6.134, 7.986], [6.933, 4.547, 8.276], [0.371, 0.208, 11.024], [4.485, 0.013, 5.008], [1.41, 6.935, 13.084], [4.47, 0.942, 7.522], [1.388, 0.179, 17.956], [0.477, 1.61, 7.665], [4.698, 9.013, 7.071], [1.615, 8.083, 6.857], [5.971, 6.963, 11.972], [10.352, 5.952, 9.092], [4.222, 6.594, 6.351], [10.254, 4.054, 10.825], [7.614, 3.582, 10.682], [10.227, 4.294, 7.008], [6.672, 10.283, 8.385], [3.465, 9.831, 10.916], [8.81, 7.959, 17.101], [5.058, 1.201, 6.005], [1.144, 4.173, 13.009], [3.952, 9.093, 5.607], [10.171, 0.129, 9.557], [4.401, 7.62, 5.071], [2.312, 8.982, 5.648], [0.42, 6.954, 6.785], [10.462, 5.84, 19.224], [8.428, 6.353, 7.283], [4.366, 3.451, 9.506], [5.656, 6.439, 7.094], [9.92, 9.946, 12.1], [4.059, 3.789, 7.946], [3.846, 2.026, 11.974], [3.321, 2.673, 10.536], [7.118, 3.203, 9.177], [4.502, 2.638, 5.554], [7.608, 0.792, 7.486], [0.862, 3.185, 7.482], [8.03, 2.126, 8.357], [7.334, 7.082, 10.958], [8.345, 5.913, 11.461], [0.756, 4.888, 9.882], [9.959, 5.845, 7.524], [2.048, 3.235, 6.382], [7.043, 4.578, 13.211], [10.395, 0.1, 7.919], [6.9, 6.922, 9.41], [1.39, 3.783, 8.909], [3.802, 5.15, 5.75], [4.17, 9.699, 9.477], [4.243, 0.507, 11.68], [8.996, 0.065, 7.057], [1.858, 5.57, 10.828], [5.11, 8.246, 12.721], [0.916, 9.347, 7.658], [0.092, 3.2, 12.149], [5.684, 2.5, 9.415], [7.968, 8.521, 11.153], [6.688, 1.162, 6.17], [4.186, 0.904, 15.338], [2.917, 7.122, 7.266], [3.433, 5.317, 12.99], [4.636, 7.702, 20.957], [1.546, 3.046, 22.096], [9.452, 2.699, 21.999], [6.755, 0.038, 26.992], [8.48, 5.652, 18.81], [2.037, 4.507, 19.774], [8.685, 5.815, 25.352], [3.62, 7.312, 23.413], [3.765, 2.656, 20.435], [9.949, 3.774, 24.61], [5.061, 7.344, 16.674], [8.445, 9.058, 18.781], [2.907, 8.432, 21.829], [7.401, 6.455, 15.487], [2.858, 1.158, 21.562], [5.331, 6.156, 22.294], [0.172, 2.111, 23.594], [5.282, 5.615, 25.861], [9.186, 7.279, 23.143], [5.597, 2.089, 24.075], [8.397, 7.392, 20.011], [3.595, 9.206, 25.82], [7.141, 9.928, 22.325], [10.335, 5.738, 24.023], [7.621, 7.393, 24.646], [3.618, 10.098, 22.821], [9.656, 5.831, 14.708], [3.581, 8.839, 18.545], [6.667, 4.616, 26.836], [1.786, 7.572, 20.244], [0.387, 7.316, 25.116], [5.515, 9.657, 25.801], [5.006, 7.304, 18.991], [6.59, 8.068, 22.878], [7.429, 2.481, 24.902], [6.153, 5.946, 24.135], [6.652, 1.514, 22.311], [3.734, 4.888, 21.989], [2.007, 2.278, 24.736], [9.018, 9.864, 22.486], [2.759, 0.35, 24.564], [6.08, 7.685, 25.972], [5.08, 0.881, 17.692], [1.63, 5.785, 17.941], [3.513, 6.02, 18.558], [6.4, 0.07, 24.184], [4.641, 3.902, 24.838], [0.101, 2.442, 19.141], [3.528, 6.346, 26.364], [2.917, 3.878, 23.661], [1.35, 0.621, 22.845], [10.348, 7.347, 21.027], [8.564, 9.072, 25.263], [9.908, 0.606, 24.707], [10.302, 9.105, 19.566], [8.92, 2.202, 26.941], [7.444, 10.151, 20.296], [1.856, 5.441, 24.329], [4.475, 1.092, 25.388], [0.184, 3.815, 20.62], [0.07, 5.505, 21.904], [8.197, 0.73, 25.822], [0.976, 8.228, 22.498], [10.211, 9.094, 23.981], [8.321, 3.857, 26.037], [2.264, 10.04, 20.486], [5.949, 4.612, 16.076], [8.609, 4.232, 20.108], [2.478, 7.473, 25.119], [1.474, 9.405, 24.868], [7.52, 3.034, 21.361], [1.564, 4.043, 15.261], [4.377, 7.899, 14.094], [4.695, 9.474, 16.623], [6.065, 0.555, 19.241], [3.95, 2.152, 22.948], [0.396, 1.965, 17.226], [7.662, 0.771, 11.394], [4.387, 3.614, 18.206], [6.629, 2.22, 19.628], [0.293, 8.255, 15.242], [4.888, 2.818, 16.381], [2.797, 2.002, 13.214], [8.026, 9.967, 12.406], [5.363, 5.429, 20.173], [6.222, 9.411, 12.834], [8.465, 8.398, 13.954], [6.542, 4.409, 22.232], [8.632, 4.645, 17.16], [1.869, 10.092, 10.856], [1.208, 7.794, 17.742], [8.32, 4.311, 15.271], [3.511, 3.621, 15.373], [6.121, 9.036, 18.507], [7.765, 0.371, 17.885], [5.097, 2.89, 12.48], [8.15, 0.506, 14.052], [10.044, 3.231, 15.503], [1.684, 1.737, 15.54], [7.831, 0.643, 15.88], [9.59, 0.566, 16.284], [6.62, 6.224, 18.107], [2.29, 8.208, 14.473], [9.156, 3.454, 12.891], [2.24, 10.092, 13.867], [1.824, 5.906, 15.892], [3.872, 4.32, 19.82], [1.717, 9.143, 18.817], [5.172, 4.833, 12.286], [7.068, 2.304, 15.845], [1.374, 3.811, 17.267], [4.825, 0.292, 20.456], [9.189, 7.511, 15.271], [6.638, 9.802, 15.793]]}, "structure_after_r2SCAN": {"cell_angstrom": [10.5, 10.5, 32.0], "elements": "Si O O Si Si Si Si O O Si Si O Si O O O O O O Si O O Si O O O O Si O Si O Si O O O O O O Si O O O Si O Si O Si Si O Si O Si Si O O Si O O O O O O O Si O Si O O O O O O O O O O Hf O O O O O O Hf Hf O Hf Hf Hf Hf O Hf O O Hf Hf Hf O O O O O O Hf Hf O O O O O O O Hf O O Hf O O O O O Hf O Hf O O O O O O O Hf O Hf O Hf Hf O O O Hf O Hf Hf O Zr W O Zr O O O O Zr O W O O O O O O O Zr O O O O O O O W O O Zr O O O W W Zr O O O W O", "tags": "111001111100101010001101100110101000101010111000011100101001101101110101111211211211111112111211211121221121112122111221211122121221121121112211111111111111111111111111111111111111111111", "positions_angstrom": [[2.813, 0.857, 14.404], [4.823, 4.784, 10.345], [3.886, 8.474, 11.757], [3.596, 3.694, 6.398], [5.059, 10.08, 8.218], [8.175, 4.362, 11.917], [1.996, 5.538, 12.417], [2.879, 8.879, 16.052], [0.5, 1.69, 11.62], [6.219, 5.785, 16.335], [6.963, 6.134, 7.986], [6.933, 4.547, 8.276], [0.41, 0.159, 10.99], [4.485, 0.013, 5.008], [1.396, 6.864, 12.995], [4.47, 0.942, 7.522], [1.396, -0.232, 17.854], [0.477, 1.61, 7.665], [4.698, 9.013, 7.071], [1.615, 8.083, 6.857], [6.013, 6.989, 11.99], [10.369, 5.96, 9.088], [4.222, 6.594, 6.351], [10.262, 4.072, 10.822], [7.651, 3.562, 10.635], [10.227, 4.294, 7.008], [6.672, 10.283, 8.385], [3.496, 9.801, 10.912], [8.774, 7.805, 16.868], [5.058, 1.201, 6.005], [1.214, 4.102, 12.945], [3.952, 9.093, 5.607], [10.175, 0.105, 9.542], [4.401, 7.62, 5.071], [2.312, 8.982, 5.648], [0.42, 6.954, 6.785], [10.356, 5.343, 19.132], [8.428, 6.353, 7.283], [4.374, 3.458, 9.503], [5.656, 6.439, 7.094], [10.018, 9.844, 12.063], [4.059, 3.789, 7.946], [3.834, 2.019, 11.932], [3.312, 2.675, 10.502], [7.115, 3.2, 9.158], [4.502, 2.638, 5.554], [7.608, 0.792, 7.486], [0.862, 3.185, 7.482], [8.03, 2.126, 8.357], [7.36, 7.093, 10.943], [8.363, 5.906, 11.418], [0.771, 4.895, 9.874], [9.959, 5.845, 7.524], [2.048, 3.235, 6.382], [7.09, 4.512, 13.13], [10.395, 0.1, 7.919], [6.878, 6.908, 9.41], [1.39, 3.783, 8.909], [3.802, 5.15, 5.75], [4.212, 9.629, 9.482], [4.264, 0.512, 11.625], [8.996, 0.065, 7.057], [1.922, 5.519, 10.796], [5.194, 8.298, 12.735], [0.916, 9.347, 7.658], [0.128, 3.156, 12.106], [5.684, 2.498, 9.407], [8.021, 8.524, 11.059], [6.688, 1.162, 6.17], [4.293, 0.72, 15.075], [2.917, 7.122, 7.266], [3.482, 5.347, 13.001], [4.617, 7.191, 20.796], [1.526, 2.469, 21.984], [9.442, 2.095, 21.866], [6.738, -0.598, 26.836], [8.386, 5.079, 18.76], [2.018, 4.082, 19.722], [8.668, 5.178, 25.196], [3.583, 6.699, 23.233], [3.626, 2.136, 20.258], [9.932, 3.138, 24.454], [5.013, 6.864, 16.48], [8.454, 8.599, 18.691], [2.87, 7.832, 21.665], [7.433, 6.183, 15.357], [2.828, 0.586, 21.392], [5.367, 5.617, 22.126], [0.15, 1.48, 23.457], [5.265, 4.978, 25.705], [9.15, 6.667, 23.027], [5.57, 1.462, 23.934], [8.351, 6.88, 19.84], [3.578, 8.57, 25.664], [7.108, 9.32, 22.172], [10.312, 5.108, 23.874], [7.604, 6.756, 24.49], [3.597, 9.473, 22.647], [9.694, 5.616, 14.58], [3.503, 8.279, 18.403], [6.65, 3.98, 26.68], [1.741, 6.961, 20.016], [0.37, 6.679, 24.96], [5.498, 9.021, 25.645], [4.978, 6.816, 18.839], [6.569, 7.436, 22.693], [7.412, 1.845, 24.746], [6.12, 5.319, 23.971], [6.62, 0.912, 22.171], [3.785, 4.278, 21.823], [1.99, 1.641, 24.58], [8.981, 9.234, 22.316], [2.742, -0.287, 24.408], [6.063, 7.049, 25.816], [5.048, 0.377, 17.49], [1.588, 5.441, 17.944], [3.53, 5.491, 18.435], [6.383, -0.566, 24.028], [4.624, 3.265, 24.682], [0.199, 1.918, 19.057], [3.511, 5.71, 26.208], [2.901, 3.248, 23.519], [1.344, 0.016, 22.694], [10.317, 6.79, 20.85], [8.546, 8.436, 25.107], [9.89, -0.03, 24.551], [10.278, 8.622, 19.472], [8.902, 1.565, 26.785], [7.304, 9.577, 20.146], [1.838, 4.804, 24.173], [4.458, 0.456, 25.232], [0.179, 3.254, 20.54], [0.018, 4.944, 21.759], [8.18, 0.094, 25.666], [0.947, 7.616, 22.327], [10.19, 8.461, 23.835], [8.304, 3.221, 25.881], [2.184, 9.445, 20.364], [6.053, 4.237, 15.86], [8.606, 3.558, 19.921], [2.461, 6.837, 24.963], [1.456, 8.768, 24.712], [7.515, 2.424, 21.224], [1.615, 3.802, 15.227], [4.511, 8.066, 14.174], [4.786, 8.959, 16.317], [5.941, 0.02, 19.067], [3.934, 1.528, 22.786], [0.499, 1.596, 17.135], [7.815, 0.804, 11.38], [4.454, 3.135, 18.117], [6.57, 1.649, 19.503], [0.268, 8.109, 15.079], [4.925, 2.477, 16.258], [2.761, 1.945, 13.148], [8.119, 9.952, 12.352], [5.397, 4.942, 20.012], [6.284, 9.468, 12.728], [8.441, 8.146, 13.763], [6.602, 3.874, 22.018], [8.694, 4.324, 17.015], [1.908, 10.06, 10.784], [1.042, 7.406, 17.58], [8.414, 4.037, 15.116], [3.574, 3.419, 15.331], [6.039, 8.588, 18.257], [7.771, -0.07, 17.789], [5.067, 2.891, 12.456], [8.277, 0.301, 14.021], [10.137, 2.985, 15.298], [1.806, 1.481, 15.52], [7.871, 0.322, 15.892], [9.651, 0.33, 16.212], [6.626, 5.818, 17.939], [2.209, 8.174, 14.364], [9.183, 3.4, 12.833], [2.233, 10.008, 13.704], [1.796, 5.614, 15.893], [3.848, 3.826, 19.735], [1.702, 8.697, 18.644], [5.221, 4.824, 12.282], [7.124, 1.964, 15.84], [1.343, 3.502, 17.219], [4.671, -0.203, 20.255], [9.179, 7.292, 15.097], [6.687, 9.498, 15.589]]}, "run_times": ["melt and quench of 2 cells with the learned potential PET-MAD, 64 runs (186 atoms): 4,592 to 6,851 s each on 4 vCPUs (AMD EPYC).", "r²SCAN relaxation, 128 runs (186 atoms): 148 to 1,033 s each on 16 vCPUs (AMD EPYC, Intel Xeon).", "HSE06 single point, 4 runs (186 atoms): 611 to 1,264 s each on 16 vCPUs (AMD EPYC, Intel Xeon)."]}